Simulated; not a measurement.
{"formula": "AgAuTe4", "space_group": "P2/c", "property": "a calculation that gave no result", "of": "the optical frequencies, with the atoms that move in each", "method": {"name": "lattice dynamics at Γ, starting from the crystal as relaxed in r²SCAN-L", "program": "VASP 6.6.1", "in_general": "The harmonic frequencies at the zone centre of the primitive cell are calculated in the ground state's own method and magnetic order, for a metal or an insulator. They leave out the longitudinal shift, anharmonicity and the rest of the zone, so they can't show that a crystal is stable. Against 15 or more crystals' measurements, r²SCAN's and HSE06's highest frequency was typically 2 or 3% off, more if soft. Our DFT code gives the force constants, or VASP the forces on displaced atoms, from which our own scripts take them. The scripts impose the crystal's symmetry and the acoustic sum rule, and find the modes."}, "notes": ["Its times may leave out other runs that it had begun."], "structure": {"cell": {"a": 9.032, "b": 4.647, "c": 10.271, "beta": 123.7}, "sites": [["Ag", "2e", 0, 0.0212, 0.25], ["Au", "2b", 0.5, 0.5, 0], ["Te", "4g", 0.206, 0.4611, 0.2059], ["Te", "4g", 0.3048, 0.1114, 0.0432]], "relaxed_in": "r²SCAN-L", "starting_structure": "a measured one from the Crystallography Open Database"}, "notes_on_the_results": {"notes": ["The electrons did not reach self-consistency in VASP."]}, "run_times": {"this_calculation": ["VASP, r²SCAN-L forces in one displaced cell for Γ phonons, 5 runs (12 atoms, 270 k-points): 27 to 97 min each on 16 vCPUs (AMD EPYC), summing to 5.1 h.", "VASP, r²SCAN-L forces in one displaced cell for Γ phonons, with its SCF unconverged (12 atoms, 270 k-points): 1.9 h on 16 vCPUs (AMD EPYC).", "Together these used 113 vCPU-hours."]}}